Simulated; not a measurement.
{"material": "amorphous SnSrO₃ on GaN", "family": "amorphous insulators on GaN and silicon carbide", "design": {"channel": "GaN", "host": "Sr", "guest": "Sn", "share": 0.5, "nitrogen": 0}, "what": "one periodic stack of amorphous SnSrO₃ and GaN(0001), with two interfaces", "formula": "Ga120Sn22Sr22H18N120O75", "method": "Quenched from the melt with the learned potential PET-MAD, and partly relaxed in r²SCAN with the channel's inner planes held. The barriers use this stack's line-up, HSE06 edges for the channel, and dielectric-dependent PBE0 edges for the vibrating glass. The channel is two mirrored halves, whose backs are capped with hydrogen and face each other across a gap.", "check_against_measurements": {"summary": "Barriers for holes were compared with 18 photoemission values from three groups, mostly of simple oxides on GaN. A change of insulator within one group's values was 0.63 eV off, against 1.03 eV for predicting no change, but among the metal oxides alone it was hardly better than predicting no change. Barriers for electrons failed the same check (1.6 eV off, no better than no change), and oxynitrides, the interface's own dipole and the other properties are unchecked.", "properties": {"barrier for holes": {"bar": "missed, with an error in a change of 0.63 eV, where 0.5 was allowed and predicting no change gives 1.03", "least_change_taken_as_resolved": "0.65 eV"}}, "failed": {"barrier for electrons": "an error in a change of 1.63 eV, against a bar of 0.50 and 1.60 for predicting no change"}}, "known_limit": "Against 12 measured cases on GaN and SiC, ten of this method's conduction edges were within about 0.8 eV, as often high as low. MgO's was about 3 eV too low, and that of an oxide of Al and Ti 1.5 eV too high. So a change in the barrier for electrons between insulators was no better than predicting none.", "caveats": ["By our own rule, a cell is partly crystallised if its cations' strongest Bragg peak is over half a perfect crystal's. Glassy ones have 0.15 to 0.4 of it, and some lie between.", "The hybrid's gaps of these glasses can miss those of real films by about 2 eV either way. Silica's is 9.9 eV against a measured 8.9 (Afanas'ev and Stesmans, 2000), and MgO's barriers on GaN are 2.3 eV for holes and 0.1 for electrons, against a measured 1.2 and 2.8 (Supardan and colleagues, 2019)."], "quench_ps": 13.8, "partly_crystallised": false, "strongest_bragg_peak_of_the_cations": 0.228, "barriers_ev": {"electrons": -0.045, "holes": 1.143}, "r2scan_gap_at_one_k_point_ev": 1.978, "largest_force_left_ev_angstrom": 0.028, "structure_from_learned_potential": {"lattice_angstrom": [[9.567, 5.524, 0.0], [-9.567, 5.524, 0.0], [0.0, 0.0, 47.723]], "sites_fractional": [["Ga", 0.003, 0.503, 0.5881], ["Ga", 0.1635, 0.8339, 0.5877], ["Ga", 0.0007, 0.0027, 0.5886], ["Ga", 0.1684, 0.3364, 0.5877], ["Ga", 0.3339, 0.6706, 0.5879], ["Ga", 0.3327, 0.1694, 0.5875], ["Ga", 0.5007, 0.5034, 0.586], ["Ga", 0.6701, 0.8382, 0.5885], ["Ga", 0.4956, 0.0026, 0.5886], ["Ga", 0.6653, 0.3343, 0.5898], ["Ga", 0.8287, 0.6683, 0.5874], ["Ga", 0.838, 0.1684, 0.5885], ["N", 0.1672, 0.6696, 0.5744], ["N", 0.3289, 0.0014, 0.5742], ["N", 0.1681, 0.1706, 0.5744], ["N", 0.3339, 0.5038, 0.5742], ["N", 0.5014, 0.8375, 0.5754], ["N", 0.5008, 0.3354, 0.5746], ["N", 0.6636, 0.6702, 0.5734], ["N", 0.8348, 0.0029, 0.5742], ["N", 0.6687, 0.1685, 0.5759], ["N", 0.8335, 0.4999, 0.5754], ["N", 0.998, 0.8338, 0.5746], ["N", 0.0013, 0.3361, 0.5746], ["Ga", 0.1667, 0.667, 0.5336], ["Ga", 0.3327, 0.0, 0.5336], ["Ga", 0.1668, 0.167, 0.5337], ["Ga", 0.3332, 0.5005, 0.5334], ["Ga", 0.5006, 0.834, 0.5341], ["Ga", 0.5004, 0.3333, 0.5336], ["Ga", 0.6664, 0.6676, 0.5331], ["Ga", 0.8336, 0.0003, 0.5337], ["Ga", 0.6672, 0.1671, 0.5345], ["Ga", 0.8332, 0.4995, 0.5342], ["Ga", 0.9998, 0.8336, 0.5338], ["Ga", 1.0, 0.3335, 0.5337], ["N", 0.0, 0.5, 0.5201], ["N", 0.1667, 0.8333, 0.5201], ["N", 0.0, 0.0, 0.5201], ["N", 0.1667, 0.3333, 0.5201], ["N", 0.3333, 0.6667, 0.5201], ["N", 0.3333, 0.1667, 0.5201], ["N", 0.5, 0.5, 0.5201], ["N", 0.6667, 0.8333, 0.5201], ["N", 0.5, 0.0, 0.5201], ["N", 0.6667, 0.3333, 0.5201], ["N", 0.8333, 0.6667, 0.5201], ["N", 0.8333, 0.1667, 0.5201], ["Ga", 0.0, 0.5, 0.4791], ["Ga", 0.1667, 0.8333, 0.4791], ["Ga", 0.0, 0.0, 0.4791], ["Ga", 0.1667, 0.3333, 0.4791], ["Ga", 0.3333, 0.6667, 0.4791], ["Ga", 0.3333, 0.1667, 0.4791], ["Ga", 0.5, 0.5, 0.4791], ["Ga", 0.6667, 0.8333, 0.4791], ["Ga", 0.5, 0.0, 0.4791], ["Ga", 0.6667, 0.3333, 0.4791], ["Ga", 0.8333, 0.6667, 0.4791], ["Ga", 0.8333, 0.1667, 0.4791], ["N", 0.1667, 0.6667, 0.4657], ["N", 0.3333, 1.0, 0.4657], ["N", 0.1667, 0.1667, 0.4657], ["N", 0.3333, 0.5, 0.4657], ["N", 0.5, 0.8333, 0.4657], ["N", 0.5, 0.3333, 0.4657], ["N", 0.6667, 0.6667, 0.4657], ["N", 0.8333, 1.0, 0.4657], ["N", 0.6667, 0.1667, 0.4657], ["N", 0.8333, 0.5, 0.4657], ["N", 0.0, 0.8333, 0.4657], ["N", 1.0, 0.3333, 0.4657], ["Ga", 0.1667, 0.6667, 0.4247], ["Ga", 0.3333, 1.0, 0.4247], ["Ga", 0.1667, 0.1667, 0.4247], ["Ga", 0.3333, 0.5, 0.4247], ["Ga", 0.5, 0.8333, 0.4247], ["Ga", 0.5, 0.3333, 0.4247], ["Ga", 0.6667, 0.6667, 0.4247], ["Ga", 0.8333, 1.0, 0.4247], ["Ga", 0.6667, 0.1667, 0.4247], ["Ga", 0.8333, 0.5, 0.4247], ["Ga", 0.0, 0.8333, 0.4247], ["Ga", 1.0, 0.3333, 0.4247], ["N", 0.0, 0.5, 0.4112], ["N", 0.1667, 0.8333, 0.4112], ["N", 0.0, 0.0, 0.4112], ["N", 0.1667, 0.3333, 0.4112], ["N", 0.3333, 0.6667, 0.4112], ["N", 0.3333, 0.1667, 0.4112], ["N", 0.5, 0.5, 0.4112], ["N", 0.6667, 0.8333, 0.4112], ["N", 0.5, 0.0, 0.4112], ["N", 0.6667, 0.3333, 0.4112], ["N", 0.8333, 0.6667, 0.4112], ["N", 0.8333, 0.1667, 0.4112], ["Ga", 0.0, 0.5, 0.3702], ["Ga", 0.1667, 0.8333, 0.3702], ["Ga", 0.0, 0.0, 0.3702], ["Ga", 0.1667, 0.3333, 0.3702], ["Ga", 0.3333, 0.6667, 0.3702], ["Ga", 0.3333, 0.1667, 0.3702], ["Ga", 0.5, 0.5, 0.3702], ["Ga", 0.6667, 0.8333, 0.3702], ["Ga", 0.5, 0.0, 0.3702], ["Ga", 0.6667, 0.3333, 0.3702], ["Ga", 0.8333, 0.6667, 0.3702], ["Ga", 0.8333, 0.1667, 0.3702], ["N", 0.1667, 0.6667, 0.3568], ["N", 0.3333, 1.0, 0.3568], ["N", 0.1667, 0.1667, 0.3568], ["N", 0.3333, 0.5, 0.3568], ["N", 0.5, 0.8333, 0.3568], ["N", 0.5, 0.3333, 0.3568], ["N", 0.6667, 0.6667, 0.3568], ["N", 0.8333, 1.0, 0.3568], ["N", 0.6667, 0.1667, 0.3568], ["N", 0.8333, 0.5, 0.3568], ["N", 0.0, 0.8333, 0.3568], ["N", 1.0, 0.3333, 0.3568], ["H", 0.3333, 1.0, 0.3355], ["H", 0.1667, 0.1667, 0.3355], ["H", 0.3333, 0.5, 0.3355], ["H", 0.5, 0.8333, 0.3355], ["H", 0.6667, 0.6667, 0.3355], ["H", 0.6667, 0.1667, 0.3355], ["H", 0.8333, 0.5, 0.3355], ["H", 0.0, 0.8333, 0.3355], ["H", 1.0, 0.3333, 0.3355], ["Ga", 0.0054, 0.5022, 0.0003], ["Ga", 0.1731, 0.8435, 0.0035], ["Ga", 0.9997, 0.9953, 0.9986], ["Ga", 0.1705, 0.329, 0.9956], ["Ga", 0.333, 0.6687, 0.0006], ["Ga", 0.3406, 0.1723, 0.9991], ["Ga", 0.5055, 0.5008, 0.0075], ["Ga", 0.6633, 0.8272, 0.9988], ["Ga", 0.5064, 0.9968, 0.9964], ["Ga", 0.6748, 0.3311, 0.9985], ["Ga", 0.8367, 0.6632, 0.0016], ["Ga", 0.8431, 0.1641, 0.9951], ["N", 0.1679, 0.6695, 0.0143], ["N", 0.3465, 0.0084, 0.0135], ["N", 0.1674, 0.1649, 0.0123], ["N", 0.334, 0.498, 0.0119], ["N", 0.5002, 0.8317, 0.0135], ["N", 0.5113, 0.3366, 0.0143], ["N", 0.6714, 0.6674, 0.015], ["N", 0.8318, 0.995, 0.0121], ["N", 0.674, 0.163, 0.0111], ["N", 0.8379, 0.4966, 0.014], ["N", 0.9997, 0.8328, 0.0144], ["N", 0.0072, 0.3345, 0.0113], ["Ga", 0.1661, 0.6665, 0.0548], ["Ga", 0.337, 0.0022, 0.0541], ["Ga", 0.1664, 0.1664, 0.0533], ["Ga", 0.3308, 0.499, 0.0544], ["Ga", 0.5005, 0.8343, 0.054], ["Ga", 0.5017, 0.3316, 0.0551], ["Ga", 0.6689, 0.6691, 0.0555], ["Ga", 0.8333, 0.0, 0.0531], ["Ga", 0.668, 0.1652, 0.0526], ["Ga", 0.8335, 0.4988, 0.0544], ["Ga", 0.9997, 0.8341, 0.0548], ["Ga", 0.0003, 0.3324, 0.0529], ["N", 0.0, 0.5, 0.0678], ["N", 0.1667, 0.8333, 0.0678], ["N", 0.0, 0.0, 0.0678], ["N", 0.1667, 0.3333, 0.0678], ["N", 0.3333, 0.6667, 0.0678], ["N", 0.3333, 0.1667, 0.0678], ["N", 0.5, 0.5, 0.0678], ["N", 0.6667, 0.8333, 0.0678], ["N", 0.5, 0.0, 0.0678], ["N", 0.6667, 0.3333, 0.0678], ["N", 0.8333, 0.6667, 0.0678], ["N", 0.8333, 0.1667, 0.0678], ["Ga", 0.0, 0.5, 0.1088], ["Ga", 0.1667, 0.8333, 0.1088], ["Ga", 0.0, 0.0, 0.1088], ["Ga", 0.1667, 0.3333, 0.1088], ["Ga", 0.3333, 0.6667, 0.1088], ["Ga", 0.3333, 0.1667, 0.1088], ["Ga", 0.5, 0.5, 0.1088], ["Ga", 0.6667, 0.8333, 0.1088], ["Ga", 0.5, 0.0, 0.1088], ["Ga", 0.6667, 0.3333, 0.1088], ["Ga", 0.8333, 0.6667, 0.1088], ["Ga", 0.8333, 0.1667, 0.1088], ["N", 0.1667, 0.6667, 0.1223], ["N", 0.3333, 1.0, 0.1223], ["N", 0.1667, 0.1667, 0.1223], ["N", 0.3333, 0.5, 0.1223], ["N", 0.5, 0.8333, 0.1223], ["N", 0.5, 0.3333, 0.1223], ["N", 0.6667, 0.6667, 0.1223], ["N", 0.8333, 1.0, 0.1223], ["N", 0.6667, 0.1667, 0.1223], ["N", 0.8333, 0.5, 0.1223], ["N", 0.0, 0.8333, 0.1223], ["N", 1.0, 0.3333, 0.1223], ["Ga", 0.1667, 0.6667, 0.1633], ["Ga", 0.3333, 1.0, 0.1633], ["Ga", 0.1667, 0.1667, 0.1633], ["Ga", 0.3333, 0.5, 0.1633], ["Ga", 0.5, 0.8333, 0.1633], ["Ga", 0.5, 0.3333, 0.1633], ["Ga", 0.6667, 0.6667, 0.1633], ["Ga", 0.8333, 1.0, 0.1633], ["Ga", 0.6667, 0.1667, 0.1633], ["Ga", 0.8333, 0.5, 0.1633], ["Ga", 0.0, 0.8333, 0.1633], ["Ga", 1.0, 0.3333, 0.1633], ["N", 0.0, 0.5, 0.1767], ["N", 0.1667, 0.8333, 0.1767], ["N", 0.0, 0.0, 0.1767], ["N", 0.1667, 0.3333, 0.1767], ["N", 0.3333, 0.6667, 0.1767], ["N", 0.3333, 0.1667, 0.1767], ["N", 0.5, 0.5, 0.1767], ["N", 0.6667, 0.8333, 0.1767], ["N", 0.5, 0.0, 0.1767], ["N", 0.6667, 0.3333, 0.1767], ["N", 0.8333, 0.6667, 0.1767], ["N", 0.8333, 0.1667, 0.1767], ["Ga", 0.0, 0.5, 0.2177], ["Ga", 0.1667, 0.8333, 0.2177], ["Ga", 0.0, 0.0, 0.2177], ["Ga", 0.1667, 0.3333, 0.2177], ["Ga", 0.3333, 0.6667, 0.2177], ["Ga", 0.3333, 0.1667, 0.2177], ["Ga", 0.5, 0.5, 0.2177], ["Ga", 0.6667, 0.8333, 0.2177], ["Ga", 0.5, 0.0, 0.2177], ["Ga", 0.6667, 0.3333, 0.2177], ["Ga", 0.8333, 0.6667, 0.2177], ["Ga", 0.8333, 0.1667, 0.2177], ["N", 0.1667, 0.6667, 0.2311], ["N", 0.3333, 1.0, 0.2311], ["N", 0.1667, 0.1667, 0.2311], ["N", 0.3333, 0.5, 0.2311], ["N", 0.5, 0.8333, 0.2311], ["N", 0.5, 0.3333, 0.2311], ["N", 0.6667, 0.6667, 0.2311], ["N", 0.8333, 1.0, 0.2311], ["N", 0.6667, 0.1667, 0.2311], ["N", 0.8333, 0.5, 0.2311], ["N", 0.0, 0.8333, 0.2311], ["N", 1.0, 0.3333, 0.2311], ["H", 0.3333, 1.0, 0.2525], ["H", 0.1667, 0.1667, 0.2525], ["H", 0.3333, 0.5, 0.2525], ["H", 0.5, 0.8333, 0.2525], ["H", 0.6667, 0.6667, 0.2525], ["H", 0.6667, 0.1667, 0.2525], ["H", 0.8333, 0.5, 0.2525], ["H", 0.0, 0.8333, 0.2525], ["H", 1.0, 0.3333, 0.2525], ["Sr", 0.1902, 0.2425, 0.8651], ["Sn", 0.0487, 0.1462, 0.936], ["O", 0.0027, 0.7782, 0.7668], ["O", 0.0231, 0.508, 0.6274], ["O", 0.1787, 0.3615, 0.6263], ["O", 0.7661, 0.3818, 0.7527], ["Sr", 0.5703, 0.8168, 0.7913], ["O", 0.6174, 0.7651, 0.9627], ["O", 0.99, 0.2102, 0.9008], ["O", 0.3251, 0.7765, 0.8573], ["O", 0.4901, 0.4985, 0.626], ["O", 0.2133, 0.9941, 0.8116], ["Sr", 0.8228, 0.9594, 0.8647], ["Sn", 0.8331, 0.5006, 0.9397], ["Sr", 0.4769, 0.626, 0.8728], ["O", 0.9849, 0.1525, 0.8299], ["O", 0.4958, 0.1808, 0.7764], ["O", 0.8908, 0.7796, 0.8728], ["Sn", 0.0151, 0.336, 0.6515], ["Sn", 0.8075, 0.7338, 0.7669], ["O", 0.0164, 0.5342, 0.9602], ["Sn", 0.1824, 0.6825, 0.6535], ["O", 0.8569, 0.8178, 0.6711], ["Sr", 0.8211, 0.4811, 0.8059], ["O", 0.7629, 0.7303, 0.7272], ["O", 0.0738, 0.0691, 0.7283], ["Sn", 0.4827, 0.7872, 0.9362], ["Sr", 0.9818, 0.4447, 0.7219], ["Sn", 0.4934, 0.3334, 0.6508], ["O", 0.3437, 0.3572, 0.6745], ["Sr", 0.8455, 0.5193, 0.6569], ["O", 0.6039, 0.8266, 0.8413], ["Sn", 0.6832, 0.186, 0.7659], ["O", 0.8212, 0.9119, 0.7782], ["O", 0.0303, 0.6299, 0.852], ["O", 0.683, 0.5849, 0.7917], ["O", 0.4078, 0.5926, 0.9196], ["O", 0.1807, 0.3275, 0.7857], ["O", 0.7657, 0.2245, 0.8055], ["Sr", 0.0198, 0.8312, 0.7091], ["O", 0.8114, 0.6366, 0.9641], ["O", 0.4727, 0.0103, 0.6259], ["O", 0.0235, 0.4482, 0.8138], ["O", 0.2991, 0.9333, 0.7329], ["Sn", 0.6776, 0.6884, 0.6514], ["O", 0.1673, 0.8279, 0.6273], ["O", 0.7222, 0.5498, 0.9115], ["O", 0.4553, 0.5986, 0.7574], ["O", 0.3739, 0.2252, 0.9635], ["O", 0.9004, 0.219, 0.7582], ["Sn", 0.5388, 0.2966, 0.8698], ["Sn", 0.4173, 0.1052, 0.815], ["O", 0.7031, 0.3289, 0.9603], ["Sn", 0.8709, 0.5926, 0.881], ["O", 0.3264, 0.6643, 0.6269], ["O", 0.0361, 0.1905, 0.6754], ["Sn", 0.1871, 0.5955, 0.8376], ["Sr", 0.6617, 0.1219, 0.6587], ["Sr", 0.8945, 0.3099, 0.8618], ["O", 0.3031, 0.675, 0.9625], ["O", 0.0482, 0.6578, 0.6837], ["Sr", 0.1502, 0.4637, 0.9184], ["Sr", 0.5354, 0.533, 0.7146], ["O", 0.635, 0.5024, 0.6724], ["Sn", 0.1634, 0.7264, 0.9439], ["O", 0.8729, 0.3325, 0.6769], ["Sr", 0.7109, 0.1441, 0.9233], ["O", 0.6988, 0.8501, 0.6269], ["Sn", 0.2521, 0.5104, 0.7648], ["Sn", 0.3142, 0.0008, 0.6492], ["O", 0.1581, 0.0918, 0.9078], ["Sn", 0.1843, 0.2418, 0.7058], ["Sr", 0.0769, 0.049, 0.7808], ["O", 0.6024, 0.9969, 0.7478], ["O", 0.8924, 0.4334, 0.9048], ["Sr", 0.4026, 0.7947, 0.7159], ["O", 0.7477, 0.9933, 0.6804], ["O", 0.1837, 0.8802, 0.966], ["O", 0.0134, 0.7046, 0.9165], ["O", 0.5049, 0.6611, 0.6736], ["O", 0.3407, 0.1743, 0.6272], ["O", 0.2991, 0.6416, 0.8013], ["Sn", 0.3425, 0.5146, 0.6504], ["O", 0.5508, 0.2369, 0.9077], ["O", 0.2133, 0.0361, 0.6819], ["Sr", 0.818, 0.0035, 0.7281], ["O", 0.3161, 0.8124, 0.9156], ["O", 0.478, 0.9631, 0.8111], ["O", 0.9887, 0.9789, 0.9601], ["O", 0.7368, 0.4283, 0.8556], ["O", 0.424, 0.0745, 0.8583], ["O", 0.636, 0.8704, 0.9066], ["Sr", 0.4769, 0.417, 0.9319], ["Sr", 0.3501, 0.059, 0.9322], ["O", 0.4686, 0.2967, 0.8283], ["O", 0.6473, 0.3259, 0.6285], ["O", 0.0231, 0.0186, 0.6258], ["O", 0.3702, 0.273, 0.7276], ["O", 0.3364, 0.8583, 0.6727], ["O", 0.6906, 0.0962, 0.8689], ["O", 0.4869, 0.1768, 0.6777], ["O", 0.1838, 0.5109, 0.6721], ["O", 0.8835, 0.1639, 0.9576], ["O", 0.8664, 0.1714, 0.6275], ["Sn", 0.8859, 0.9999, 0.6536], ["O", 0.1951, 0.6333, 0.7461], ["Sr", 0.1651, 0.8713, 0.8724], ["Sr", 0.2281, 0.8173, 0.7788], ["Sn", 0.3616, 0.1032, 0.7126], ["O", 0.198, 0.4676, 0.8649], ["O", 0.4306, 0.3888, 0.8803], ["Sr", 0.8104, 0.7952, 0.93], ["Sr", 0.4643, 0.3877, 0.7814], ["Sn", 0.9668, 0.2585, 0.7981], ["O", 0.7885, 0.6435, 0.624], ["Sn", 0.5191, 0.944, 0.8525], ["O", 0.5176, 0.9766, 0.9575], ["O", 0.194, 0.4031, 0.7257], ["O", 0.1803, 0.3275, 0.9562]]}, "structure_after_r2scan": {"lattice_angstrom": [[9.567, 5.524, 0.0], [-9.567, 5.524, 0.0], [0.0, 0.0, 47.723]], "sites_fractional": [["Ga", 0.0016, 0.5022, 0.5875], ["Ga", 0.1619, 0.833, 0.5873], ["Ga", 0.9995, 0.0012, 0.5884], ["Ga", 0.1671, 0.3356, 0.5872], ["Ga", 0.3329, 0.6698, 0.5877], ["Ga", 0.3311, 0.1684, 0.5874], ["Ga", 0.4993, 0.5023, 0.586], ["Ga", 0.6684, 0.8366, 0.5883], ["Ga", 0.4933, 0.0012, 0.5885], ["Ga", 0.6632, 0.3331, 0.5895], ["Ga", 0.8271, 0.6676, 0.5877], ["Ga", 0.8359, 0.1666, 0.5877], ["N", 0.1666, 0.669, 0.5743], ["N", 0.3273, 0.0008, 0.5741], ["N", 0.1666, 0.1694, 0.5744], ["N", 0.3329, 0.5032, 0.5741], ["N", 0.5002, 0.8368, 0.5754], ["N", 0.499, 0.3345, 0.5746], ["N", 0.6623, 0.6689, 0.5735], ["N", 0.8335, 0.0011, 0.574], ["N", 0.6666, 0.1673, 0.5758], ["N", 0.8319, 0.4994, 0.5755], ["N", 0.9963, 0.8324, 0.5745], ["N", 1.0, 0.3351, 0.5743], ["Ga", 0.1667, 0.6671, 0.5334], ["Ga", 0.3325, 0.0, 0.5334], ["Ga", 0.1666, 0.1668, 0.5336], ["Ga", 0.3332, 0.5005, 0.5333], ["Ga", 0.5005, 0.834, 0.5341], ["Ga", 0.5002, 0.3332, 0.5335], ["Ga", 0.6664, 0.6675, 0.5331], ["Ga", 0.8335, 1.0, 0.5335], ["Ga", 0.6668, 0.1669, 0.5343], ["Ga", 0.8329, 0.4997, 0.5342], ["Ga", 0.9995, 0.8333, 0.5337], ["Ga", 0.9999, 0.3335, 0.5335], ["N", 0.0, 0.5, 0.5201], ["N", 0.1667, 0.8333, 0.5201], ["N", 0.0, 0.0, 0.5201], ["N", 0.1667, 0.3333, 0.5201], ["N", 0.3333, 0.6667, 0.5201], ["N", 0.3333, 0.1667, 0.5201], ["N", 0.5, 0.5, 0.5201], ["N", 0.6667, 0.8333, 0.5201], ["N", 0.5, 0.0, 0.5201], ["N", 0.6667, 0.3333, 0.5201], ["N", 0.8333, 0.6667, 0.5201], ["N", 0.8333, 0.1667, 0.5201], ["Ga", 0.0, 0.5, 0.4791], ["Ga", 0.1667, 0.8333, 0.4791], ["Ga", 0.0, 0.0, 0.4791], ["Ga", 0.1667, 0.3333, 0.4791], ["Ga", 0.3333, 0.6667, 0.4791], ["Ga", 0.3333, 0.1667, 0.4791], ["Ga", 0.5, 0.5, 0.4791], ["Ga", 0.6667, 0.8333, 0.4791], ["Ga", 0.5, 0.0, 0.4791], ["Ga", 0.6667, 0.3333, 0.4791], ["Ga", 0.8333, 0.6667, 0.4791], ["Ga", 0.8333, 0.1667, 0.4791], ["N", 0.1667, 0.6667, 0.4657], ["N", 0.3333, 1.0, 0.4657], ["N", 0.1667, 0.1667, 0.4657], ["N", 0.3333, 0.5, 0.4657], ["N", 0.5, 0.8333, 0.4657], ["N", 0.5, 0.3333, 0.4657], ["N", 0.6667, 0.6667, 0.4657], ["N", 0.8333, 1.0, 0.4657], ["N", 0.6667, 0.1667, 0.4657], ["N", 0.8333, 0.5, 0.4657], ["N", 0.0, 0.8333, 0.4657], ["N", 1.0, 0.3333, 0.4657], ["Ga", 0.1667, 0.6667, 0.4247], ["Ga", 0.3333, 1.0, 0.4247], ["Ga", 0.1667, 0.1667, 0.4247], ["Ga", 0.3333, 0.5, 0.4247], ["Ga", 0.5, 0.8333, 0.4247], ["Ga", 0.5, 0.3333, 0.4247], ["Ga", 0.6667, 0.6667, 0.4247], ["Ga", 0.8333, 1.0, 0.4247], ["Ga", 0.6667, 0.1667, 0.4247], ["Ga", 0.8333, 0.5, 0.4247], ["Ga", 0.0, 0.8333, 0.4247], ["Ga", 1.0, 0.3333, 0.4247], ["N", 0.0, 0.5, 0.4112], ["N", 0.1667, 0.8333, 0.4112], ["N", 0.0, 0.0, 0.4112], ["N", 0.1667, 0.3333, 0.4112], ["N", 0.3333, 0.6667, 0.4112], ["N", 0.3333, 0.1667, 0.4112], ["N", 0.5, 0.5, 0.4112], ["N", 0.6667, 0.8333, 0.4112], ["N", 0.5, 0.0, 0.4112], ["N", 0.6667, 0.3333, 0.4112], ["N", 0.8333, 0.6667, 0.4112], ["N", 0.8333, 0.1667, 0.4112], ["Ga", 0.0, 0.5, 0.3702], ["Ga", 0.1667, 0.8333, 0.3702], ["Ga", 0.0, 0.0, 0.3702], ["Ga", 0.1667, 0.3333, 0.3702], ["Ga", 0.3333, 0.6667, 0.3702], ["Ga", 0.3333, 0.1667, 0.3702], ["Ga", 0.5, 0.5, 0.3702], ["Ga", 0.6667, 0.8333, 0.3702], ["Ga", 0.5, 0.0, 0.3702], ["Ga", 0.6667, 0.3333, 0.3702], ["Ga", 0.8333, 0.6667, 0.3702], ["Ga", 0.8333, 0.1667, 0.3702], ["N", 0.1667, 0.6667, 0.3568], ["N", 0.3333, 1.0, 0.3568], ["N", 0.1667, 0.1667, 0.3568], ["N", 0.3333, 0.5, 0.3568], ["N", 0.5, 0.8333, 0.3568], ["N", 0.5, 0.3333, 0.3568], ["N", 0.6667, 0.6667, 0.3568], ["N", 0.8333, 1.0, 0.3568], ["N", 0.6667, 0.1667, 0.3568], ["N", 0.8333, 0.5, 0.3568], ["N", 0.0, 0.8333, 0.3568], ["N", 1.0, 0.3333, 0.3568], ["H", 0.3333, 1.0, 0.3355], ["H", 0.1667, 0.1667, 0.3355], ["H", 0.3333, 0.5, 0.3355], ["H", 0.5, 0.8333, 0.3355], ["H", 0.6667, 0.6667, 0.3355], ["H", 0.6667, 0.1667, 0.3355], ["H", 0.8333, 0.5, 0.3355], ["H", 0.0, 0.8333, 0.3355], ["H", 1.0, 0.3333, 0.3355], ["Ga", 0.0024, 0.4998, 0.0008], ["Ga", 0.1703, 0.8419, 0.004], ["Ga", 0.9958, 0.9926, 0.9991], ["Ga", 0.1672, 0.3277, 0.9963], ["Ga", 0.3307, 0.6666, 0.0007], ["Ga", 0.339, 0.1735, 0.9997], ["Ga", 0.5039, 0.5, 0.0066], ["Ga", 0.6597, 0.8248, 0.999], ["Ga", 0.5037, 0.9946, 0.9968], ["Ga", 0.6709, 0.3289, 0.9988], ["Ga", 0.8343, 0.6613, 0.002], ["Ga", 0.8389, 0.1623, 0.996], ["N", 0.1659, 0.6681, 0.0143], ["N", 0.344, 0.0075, 0.0134], ["N", 0.1644, 0.1632, 0.0125], ["N", 0.332, 0.4966, 0.0119], ["N", 0.4974, 0.8298, 0.0137], ["N", 0.5095, 0.3363, 0.0147], ["N", 0.6696, 0.6663, 0.0149], ["N", 0.8286, 0.9933, 0.0124], ["N", 0.6707, 0.1612, 0.0114], ["N", 0.8351, 0.4944, 0.0142], ["N", 0.9974, 0.8311, 0.0147], ["N", 0.0041, 0.3324, 0.0117], ["Ga", 0.1659, 0.6664, 0.0549], ["Ga", 0.3369, 0.0023, 0.0541], ["Ga", 0.1658, 0.1661, 0.0535], ["Ga", 0.3309, 0.4989, 0.0544], ["Ga", 0.5002, 0.8341, 0.0541], ["Ga", 0.5018, 0.3322, 0.0552], ["Ga", 0.6685, 0.6687, 0.0554], ["Ga", 0.8325, 0.9996, 0.0533], ["Ga", 0.6674, 0.1651, 0.0528], ["Ga", 0.8332, 0.4986, 0.0546], ["Ga", 0.9992, 0.8338, 0.055], ["Ga", 0.9999, 0.3321, 0.0532], ["N", 0.0, 0.5, 0.0678], ["N", 0.1667, 0.8333, 0.0678], ["N", 0.0, 0.0, 0.0678], ["N", 0.1667, 0.3333, 0.0678], ["N", 0.3333, 0.6667, 0.0678], ["N", 0.3333, 0.1667, 0.0678], ["N", 0.5, 0.5, 0.0678], ["N", 0.6667, 0.8333, 0.0678], ["N", 0.5, 0.0, 0.0678], ["N", 0.6667, 0.3333, 0.0678], ["N", 0.8333, 0.6667, 0.0678], ["N", 0.8333, 0.1667, 0.0678], ["Ga", 0.0, 0.5, 0.1088], ["Ga", 0.1667, 0.8333, 0.1088], ["Ga", 0.0, 0.0, 0.1088], ["Ga", 0.1667, 0.3333, 0.1088], ["Ga", 0.3333, 0.6667, 0.1088], ["Ga", 0.3333, 0.1667, 0.1088], ["Ga", 0.5, 0.5, 0.1088], ["Ga", 0.6667, 0.8333, 0.1088], ["Ga", 0.5, 0.0, 0.1088], ["Ga", 0.6667, 0.3333, 0.1088], ["Ga", 0.8333, 0.6667, 0.1088], ["Ga", 0.8333, 0.1667, 0.1088], ["N", 0.1667, 0.6667, 0.1223], ["N", 0.3333, 1.0, 0.1223], ["N", 0.1667, 0.1667, 0.1223], ["N", 0.3333, 0.5, 0.1223], ["N", 0.5, 0.8333, 0.1223], ["N", 0.5, 0.3333, 0.1223], ["N", 0.6667, 0.6667, 0.1223], ["N", 0.8333, 1.0, 0.1223], ["N", 0.6667, 0.1667, 0.1223], ["N", 0.8333, 0.5, 0.1223], ["N", 0.0, 0.8333, 0.1223], ["N", 1.0, 0.3333, 0.1223], ["Ga", 0.1667, 0.6667, 0.1633], ["Ga", 0.3333, 1.0, 0.1633], ["Ga", 0.1667, 0.1667, 0.1633], ["Ga", 0.3333, 0.5, 0.1633], ["Ga", 0.5, 0.8333, 0.1633], ["Ga", 0.5, 0.3333, 0.1633], ["Ga", 0.6667, 0.6667, 0.1633], ["Ga", 0.8333, 1.0, 0.1633], ["Ga", 0.6667, 0.1667, 0.1633], ["Ga", 0.8333, 0.5, 0.1633], ["Ga", 0.0, 0.8333, 0.1633], ["Ga", 1.0, 0.3333, 0.1633], ["N", 0.0, 0.5, 0.1767], ["N", 0.1667, 0.8333, 0.1767], ["N", 0.0, 0.0, 0.1767], ["N", 0.1667, 0.3333, 0.1767], ["N", 0.3333, 0.6667, 0.1767], ["N", 0.3333, 0.1667, 0.1767], ["N", 0.5, 0.5, 0.1767], ["N", 0.6667, 0.8333, 0.1767], ["N", 0.5, 0.0, 0.1767], ["N", 0.6667, 0.3333, 0.1767], ["N", 0.8333, 0.6667, 0.1767], ["N", 0.8333, 0.1667, 0.1767], ["Ga", 0.0, 0.5, 0.2177], ["Ga", 0.1667, 0.8333, 0.2177], ["Ga", 0.0, 0.0, 0.2177], ["Ga", 0.1667, 0.3333, 0.2177], ["Ga", 0.3333, 0.6667, 0.2177], ["Ga", 0.3333, 0.1667, 0.2177], ["Ga", 0.5, 0.5, 0.2177], ["Ga", 0.6667, 0.8333, 0.2177], ["Ga", 0.5, 0.0, 0.2177], ["Ga", 0.6667, 0.3333, 0.2177], ["Ga", 0.8333, 0.6667, 0.2177], ["Ga", 0.8333, 0.1667, 0.2177], ["N", 0.1667, 0.6667, 0.2311], ["N", 0.3333, 1.0, 0.2311], ["N", 0.1667, 0.1667, 0.2311], ["N", 0.3333, 0.5, 0.2311], ["N", 0.5, 0.8333, 0.2311], ["N", 0.5, 0.3333, 0.2311], ["N", 0.6667, 0.6667, 0.2311], ["N", 0.8333, 1.0, 0.2311], ["N", 0.6667, 0.1667, 0.2311], ["N", 0.8333, 0.5, 0.2311], ["N", 0.0, 0.8333, 0.2311], ["N", 1.0, 0.3333, 0.2311], ["H", 0.3333, 1.0, 0.2525], ["H", 0.1667, 0.1667, 0.2525], ["H", 0.3333, 0.5, 0.2525], ["H", 0.5, 0.8333, 0.2525], ["H", 0.6667, 0.6667, 0.2525], ["H", 0.6667, 0.1667, 0.2525], ["H", 0.8333, 0.5, 0.2525], ["H", 0.0, 0.8333, 0.2525], ["H", 1.0, 0.3333, 0.2525], ["Sr", 0.1667, 0.2231, 0.8664], ["Sn", 0.0356, 0.1416, 0.9375], ["O", 0.9915, 0.7702, 0.7633], ["O", 0.0208, 0.5065, 0.6268], ["O", 0.1769, 0.3593, 0.6258], ["O", 0.7887, 0.3591, 0.75], ["Sr", 0.5537, 0.7947, 0.7894], ["O", 0.6059, 0.7559, 0.9633], ["O", 0.9702, 0.1947, 0.9017], ["O", 0.3127, 0.7559, 0.8572], ["O", 0.487, 0.4964, 0.6261], ["O", 0.2295, 0.026, 0.8], ["Sr", 0.8006, 0.9408, 0.8649], ["Sn", 0.8264, 0.495, 0.9404], ["Sr", 0.4501, 0.6073, 0.8706], ["O", 0.9663, 0.1366, 0.8318], ["O", 0.5092, 0.1749, 0.7705], ["O", 0.8843, 0.7727, 0.8747], ["Sn", 0.012, 0.3325, 0.6501], ["Sn", 0.7915, 0.7056, 0.7647], ["O", 0.0104, 0.5281, 0.9608], ["Sn", 0.1782, 0.6793, 0.6524], ["O", 0.8501, 0.8192, 0.6719], ["Sr", 0.77, 0.4285, 0.8048], ["O", 0.748, 0.7107, 0.7252], ["O", 0.0591, 0.0548, 0.7261], ["Sn", 0.4749, 0.7794, 0.936], ["Sr", 0.988, 0.4446, 0.718], ["Sn", 0.4898, 0.3309, 0.6508], ["O", 0.3385, 0.3528, 0.6742], ["Sr", 0.8399, 0.5145, 0.6563], ["O", 0.5864, 0.8097, 0.8402], ["Sn", 0.6879, 0.1625, 0.762], ["O", 0.7951, 0.8748, 0.778], ["O", 0.0246, 0.6262, 0.8541], ["O", 0.6586, 0.5441, 0.7854], ["O", 0.3971, 0.5852, 0.9182], ["O", 0.162, 0.3184, 0.7869], ["O", 0.7411, 0.1889, 0.8037], ["Sr", 0.0162, 0.8228, 0.7082], ["O", 0.8101, 0.6341, 0.9645], ["O", 0.4662, 0.0078, 0.6257], ["O", 0.9904, 0.4237, 0.8166], ["O", 0.2932, 0.9217, 0.7313], ["Sn", 0.6732, 0.6857, 0.6519], ["O", 0.1624, 0.8257, 0.6269], ["O", 0.7123, 0.5402, 0.9122], ["O", 0.4367, 0.575, 0.7586], ["O", 0.375, 0.2313, 0.9642], ["O", 0.8893, 0.1691, 0.7608], ["Sn", 0.5275, 0.276, 0.8664], ["Sn", 0.4248, 0.0977, 0.8089], ["O", 0.6941, 0.3229, 0.9605], ["Sn", 0.8598, 0.5826, 0.8814], ["O", 0.3244, 0.662, 0.6268], ["O", 0.0302, 0.1852, 0.6737], ["Sn", 0.1635, 0.577, 0.8372], ["Sr", 0.6572, 0.1213, 0.6578], ["Sr", 0.8788, 0.2935, 0.8634], ["O", 0.2981, 0.67, 0.9625], ["O", 0.0438, 0.6513, 0.6828], ["Sr", 0.1353, 0.4546, 0.9187], ["Sr", 0.5178, 0.5181, 0.7146], ["O", 0.6304, 0.4991, 0.6726], ["Sn", 0.157, 0.7199, 0.9448], ["O", 0.8691, 0.3288, 0.675], ["Sr", 0.6984, 0.135, 0.9234], ["O", 0.6931, 0.8461, 0.6269], ["Sn", 0.2342, 0.495, 0.7639], ["Sn", 0.308, 0.9987, 0.6488], ["O", 0.1624, 0.1058, 0.9111], ["Sn", 0.1751, 0.2256, 0.7038], ["Sr", 0.0478, 0.0361, 0.7771], ["O", 0.5929, 0.9713, 0.7448], ["O", 0.882, 0.4232, 0.9058], ["Sr", 0.3999, 0.7874, 0.7138], ["O", 0.7393, 0.9908, 0.6791], ["O", 0.1751, 0.8737, 0.9664], ["O", 0.0067, 0.6933, 0.9172], ["O", 0.4983, 0.6562, 0.6739], ["O", 0.337, 0.173, 0.6272], ["O", 0.2687, 0.6224, 0.8007], ["Sn", 0.3386, 0.5111, 0.65], ["O", 0.5296, 0.2192, 0.9051], ["O", 0.2129, 0.0385, 0.6823], ["Sr", 0.8016, 0.9682, 0.7252], ["O", 0.3075, 0.8098, 0.916], ["O", 0.4543, 0.9354, 0.8082], ["O", 0.9773, 0.9723, 0.9607], ["O", 0.7315, 0.4167, 0.8568], ["O", 0.4028, 0.0578, 0.8533], ["O", 0.6322, 0.8681, 0.9079], ["Sr", 0.4593, 0.399, 0.9277], ["Sr", 0.3426, 0.0559, 0.9345], ["O", 0.5093, 0.2928, 0.823], ["O", 0.6426, 0.3235, 0.6283], ["O", 0.0174, 0.01, 0.6258], ["O", 0.3568, 0.2593, 0.7276], ["O", 0.3285, 0.8554, 0.672], ["O", 0.666, 0.0807, 0.8675], ["O", 0.4859, 0.1761, 0.6782], ["O", 0.1801, 0.5079, 0.6716], ["O", 0.8719, 0.1586, 0.9582], ["O", 0.8631, 0.167, 0.6266], ["Sn", 0.8777, 0.9969, 0.6524], ["O", 0.1943, 0.6271, 0.7441], ["Sr", 0.1652, 0.8535, 0.8768], ["Sr", 0.2113, 0.8054, 0.7767], ["Sn", 0.3625, 0.0967, 0.713], ["O", 0.1787, 0.4518, 0.865], ["O", 0.4171, 0.3702, 0.8739], ["Sr", 0.7994, 0.7867, 0.9303], ["Sr", 0.4268, 0.3549, 0.7795], ["Sn", 0.9495, 0.2407, 0.7997], ["O", 0.7862, 0.6443, 0.6244], ["Sn", 0.4998, 0.9276, 0.8497], ["O", 0.5098, 0.9703, 0.9579], ["O", 0.1818, 0.3836, 0.7253], ["O", 0.1691, 0.3235, 0.957]]}, "definitions": "The barrier for holes is the channel's valence edge less the insulator's, and that for electrons is the insulator's conduction edge less the channel's. By our own rule, the glass's valence edge passes over one filled level for every 20 anions, which in oxides usually puts it 0.2 to 0.7 eV under the highest, and with nitrogen can put it further. Its conduction edge passes over up to as many empty levels that are spread over fewer than ten atoms.", "run_times": ["r²SCAN and HSE06 on the channel's crystal (4 atoms): 11 s on 16 vCPUs (Intel Xeon).", "melt, quench and vibrations of the glass with PET-MAD, 6 runs (105 atoms): 1,059 to 1,743 s each on 4 vCPUs (AMD EPYC, Intel Xeon).", "r²SCAN relaxation of the glass in the DFT code, 6 runs (105 atoms): 160 to 940 s each on 16 vCPUs (AMD EPYC, Intel Xeon).", "levels of the glass in the DFT code, once with HSE06 and twice with dielectric-dependent PBE0, 6 runs (105 atoms): 333 to 503 s each on 16 vCPUs (AMD EPYC).", "melt and quench of the insulator on the channel with PET-MAD, 10 runs (287 atoms): 869 to 1,868 s each on 16 vCPUs (AMD EPYC, Intel Xeon).", "r²SCAN relaxation of the stack in the DFT code, 10 runs (377 atoms): 442 to 875 s each on 16 vCPUs (AMD EPYC, Intel Xeon)."]}